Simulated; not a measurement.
{"formula": "LuTaO4", "space_group": "C2/c", "property": "point defect", "of": {"defect": "N on O's site", "site": ["O", "8f", 0.246, 0.4684, 0.2173]}, "method": {"name": "HSE06 supercell at one k-point, with the atoms held where r²SCAN left them after a search in PBEsol, and corrected for its size", "program": "VASP 6.6.1, with our DFT code for the band gap and the permittivities, and pydefect 0.10.1 for the correction", "known_error": "Only two deep acceptors' levels were checked, which were 0.06 and 0.13 eV deeper than measured."}, "notes": ["In such a compound of Ta, HSE06's gap may be too wide as well as too narrow, and the levels' depths err with it.", "The remaining notes are on the crystal's structure and ground state.", "In a wide-gap oxide of Ti, V, Nb, Ta, Mo or W, the gap in r²SCAN is typically 0 to 15% below the measured edge of absorption, by our tests."], "caution": "Some of these results are doubtful; see the notes after them.", "values": {"host_band_gap_eV": 5.72, "stable_charges": null, "transition_levels": [{"charges": "+3/+2", "above_valence_band_eV": 1.05, "below_conduction_band_eV": 4.67}, {"charges": "+2/-1", "above_valence_band_eV": null, "below_conduction_band_eV": null}]}, "structure": {"cell": {"a": 6.918, "b": 10.831, "c": 5.025, "beta": 131.04}, "sites": [["Lu", "4e", 0, 0.1314, 0.25], ["Ta", "4e", 0, 0.6033, 0.25], ["O", "8f", 0.1612, 0.2887, 0.6608], ["O", "8f", 0.246, 0.4684, 0.2173]], "relaxed_in": "r²SCAN", "starting_structure": "a calculated one from the Materials Project"}, "ground_state": {"method": "r²SCAN", "program": "our DFT code", "energy_above_hull_meV_per_atom": 0, "magnetic_order": "none"}, "notes_on_the_results": {"notes": ["Charges from +3 to −1 were calculated, in a supercell of 60 atoms whose images lie 9.7 Å apart. There, at one mean-value k-point, away from Γ, VASP relaxed 17 defect structures with PBEsol, and then, with r²SCAN, the best at each charge that the defect held. A relaxation stops, often at its first step in the second functional, once it is predicted to gain under 4 meV more in the first or 8 meV in the second, and that gain is counted. One that runs out of steps may have up to 50 meV left. The size correction (after Kumagai and Oba) uses a static permittivity of 14 to 29 by axis. Of two sites it is on the one that is lowest at a charge of −1, by 0.32 eV in PBEsol. Its other charges were started only there, and on another site its levels may differ.", "VASP then ran HSE06 on five of the defect's structures and on the perfect cell, with the atoms held. Those are the states that were stable in r²SCAN or might become so, and the hybrid hasn't tested any other charge. The valence-band top is the perfect cell's highest level, moved by r²SCAN's step from its k-point to the true top, and the gap of 5.7 eV is HSE06's by our DFT code. These values leave out spin–orbit coupling, which narrows the ground state's gap by 0.05 eV.", "The study in r²SCAN has these doubts. The closed shell at a charge of +1 came out unstable beside a stable open one, from whose structure it wasn't started. So a lower form or spin of it may have been missed, and its energy and levels aren't settled. The hybrid ran only on its structures, so a level beside a charge of +1 isn't settled here either.", "As the Fermi level rises through the gap, the defect's charge seems to go from +3 to +2, then −1. (+3/+2) lies 1.05 eV above the valence-band top and 4.67 eV below the conduction-band bottom. (+2/−1) isn't settled, and came out 1.83 eV above the valence-band top and 3.89 eV below the conduction-band bottom. It takes more than one electron at once (negative U), and there the charge +1 lies 0.16 eV higher and 0 lies 0.04 eV higher.", "Counting from the valence-band top, the study from r²SCAN's energies, in the same gap, has (+3/+2) at 1.05 eV; (+2/0) at 1.71 eV; (0/−1) at 1.85 eV. Not all of that study's levels are settled.", "At a charge of −1, it has 2 Ta at 1.93 to 2.16 Å and 2 Lu at 2.28 to 2.35 Å, where O had 2 Ta at 1.94 to 2.33 Å and 2 Lu at 2.29 to 2.42 Å. At a charge of +2, with one unpaired electron and 67% of the atoms' spin on one N, it has 1 O at 1.40 Å, 1 Ta at 2.10 Å and 1 Lu at 2.34 Å, where O had 2 Ta at 1.94 to 2.33 Å and 2 Lu at 2.29 to 2.42 Å (of which 1 Lu is now 3.33 Å away and 1 Ta is now 3.06 Å away), and lies 1.2 Å off the site. At a charge of +3, it has 1 O at 1.27 Å, 1 Ta at 2.13 Å and 1 Lu at 2.43 Å, where O had 2 Ta at 1.94 to 2.33 Å and 2 Lu at 2.29 to 2.42 Å (of which 1 Lu is now 3.70 Å away and 1 Ta is now 3.21 Å away), and lies 1.5 Å off the site.", "At a charge of +3, HSE06 leaves a force of 1.6 eV/Å, net of any in the perfect cell, on an atom, so that state might gain up to some tenths of an eV by relaxing.", "No charge more positive than +3 was calculated, though it may reach one, so a level may be missing. Only the nearest neighbours are listed, so longer bonds may be left out.", "Another form of this crystal is 3 meV per atom lower, so this one may be unstable to a distortion that this supercell can't hold."]}, "run_times": {"this_property": ["Our DFT code, r²SCAN single point (12 atoms, 75 k-points): 8 s on 4 vCPUs (AMD EPYC).", "Our DFT code, HSE06 single point with band energies (12 atoms, 45 k-points, bands at 4 k-points): 45 s on 16 vCPUs (AMD EPYC).", "Our DFT code, r²SCAN single point with band energies (12 atoms, 147 k-points, bands at 4 k-points): 12 s on 4 vCPUs (AMD EPYC).", "Our DFT code, r²SCAN DFPT Γ-point phonons, permittivity and Born charges with their ground state (12 atoms, 75 k-points, further k-points of its own for the field's response): 20 s on 16 vCPUs (AMD EPYC).", "pydefect, finite-size charge corrections, 22 runs: 2 to 5 s each on 4 vCPUs (AMD EPYC), summing to 65 s.", "Its runs, timed or not, include those on the perfect crystal, and the semilocal search for the defect's structures."]}}